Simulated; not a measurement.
{"formula": "FeI2", "space_group": "C2/m", "property": "infrared spectrum", "method": {"name": "r²SCAN+U+rVV10 (U = 2.5 eV on Fe), from the harmonic vibrations at Γ and the Born charges, with those charges from Berry phases, and with the electronic permittivity in HSE06", "program": "dft", "known_error": "In our tests of r²SCAN on 200 measured infrared and Raman lines of 41 crystals, half of the frequencies were within 1.6% and nine in ten within 7%, soft ones worst, but no intensity was compared with a measurement; none of those tests was on a magnet."}, "notes": ["In our tests HSE06's electronic permittivity was 5% below the measured one in MnO, and 7 to 25% below PBEsol+U's in four oxides.", "Only a few kinds of bond are examined in naming a mode's motion, so it may also stretch others.", "The magnetic order has less symmetry than the atoms, and the modes are averaged over its domains, so any splitting that it causes is left out.", "The lines are at their harmonic, transverse frequencies. Stability away from Γ wasn't calculated. Intensities are areas, averaged over directions and for a mole of the formula as it's written. A relative one has the largest as 100, and is null where symmetry forbids the line. Brackets give the direction of the field that is absorbed. Only the main shares of the kinetic energy are given.", "The values leave out spin–orbit coupling.", "The remaining notes are on the crystal's structure and ground state.", "In our tests on five chlorides and bromides, the gap in r²SCAN with a U was up to 1.5 eV too narrow.", "With spin–orbit coupling a gap in r²SCAN+U+rVV10 is usually too narrow, so it needn't be nearer the real one than the gap without.", "r²SCAN+U+rVV10 can choose the wrong magnetic order, or give one to a crystal that really has none.", "With a U, an order of the d orbitals can distort a crystal far more than it really does."], "caution": "The crystal's structure or ground state is in some doubt; see the notes after the results.", "values": {"infrared_active_lines": 3, "strongest_line_cm-1": 128, "its_intensity_km_per_mol": 157, "total_intensity_km_per_mol": 334, "highest_polar_longitudinal_frequency_cm-1": 204, "lines": [{"frequency_cm-1": 68, "symmetry": "Ag", "relative_intensity": null, "raman_active": true, "kinetic_energy": "I 100%"}, {"frequency_cm-1": 70, "symmetry": "Bg", "relative_intensity": null, "raman_active": true, "kinetic_energy": "I 100%"}, {"frequency_cm-1": 118, "symmetry": "Ag", "relative_intensity": null, "raman_active": true, "kinetic_energy": "I 100%"}, {"frequency_cm-1": 126, "symmetry": "Au (∥ b)", "relative_intensity": 77, "raman_active": false, "kinetic_energy": "Fe 82%, I 18%", "motion": "stretches Fe–I"}, {"frequency_cm-1": 128, "symmetry": "Bu (⊥ b)", "relative_intensity": 100, "raman_active": false, "kinetic_energy": "Fe 82%, I 18%", "motion": "stretches Fe–I"}, {"frequency_cm-1": 184, "symmetry": "Bu (⊥ b)", "relative_intensity": 35, "raman_active": false, "kinetic_energy": "Fe 82%, I 18%", "motion": "stretches Fe–I"}]}, "structure": {"cell": {"a": 6.956, "b": 4.119, "c": 6.773, "beta": 90.5}, "sites": [["Fe", "2a", 0, 0, 0], ["I", "4i", 0.3326, 0, 0.2397]], "relaxed_in": "r²SCAN+U+rVV10 (U = 2.5 eV on Fe)", "starting_structure": "a calculated one from the Materials Project"}, "ground_state": {"method": "r²SCAN+U+rVV10", "program": "dft", "energy_above_hull_meV_per_atom": 0, "magnetic_order": "antiferromagnetic"}, "notes_on_the_results": {"notes": ["By symmetry, the optical modes are 2Ag + Bg, seen in Raman spectra alone; and Au + 2Bu, seen in infrared spectra alone.", "The Born charges, as means over directions and each element's atoms, are 2.20 for Fe and −1.10 for I. A line's dipole needn't follow from the mean Born charges, since their principal values run from 1.36 to 2.85 for Fe and from −1.43 to −0.68 for I.", "The remaining notes are on the crystal's structure and ground state.", "The crystal's relaxation began in space group P-3m1 with 3 atoms in the primitive cell, and didn't keep that symmetry.", "An estimate puts this formula's other structure higher. It rests on a stored DFT result in the DFT code's r²SCAN+U, shifted by a fit to the scale of the DFT code's r²SCAN+U+rVV10. Only the shift depends on a structure that a learned potential relaxed.", "In rougher runs, whose k-points may differ, another magnetic order lies only 1.5 meV per Fe below the one that is given, and has a gap in r²SCAN+U+rVV10 that is about 0.4 eV narrower."]}, "run_times": {"this_property": ["r²SCAN+U+rVV10 finite-difference Γ-point phonons with their ground state (6 atoms, 96 k-points, spin-polarised): 4.1 min on 16 vCPUs (AMD EPYC).", "r²SCAN+U+rVV10 single point with Berry-phase polarisation, 10 runs (6 atoms, 140 k-points, spin-polarised): 11 to 66 s each on 16 vCPUs, summing to 6.2 min.", "HSE06 single point (6 atoms, 36 k-points, spin-polarised): 2.9 h on 16 vCPUs (AMD EPYC).", "HSE06 DFPT permittivity and Born charges with their ground state (6 atoms, 36 k-points, further k-points of its own for the field's response, spin-polarised): 11 min on 32 vCPUs (Intel Xeon).", "Together these used 54 vCPU-hours."]}}